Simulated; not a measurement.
{"series": "A monolayer of In₂Se₃", "what_changes": "the biaxial strain", "about": "These values are gathered from the members' own records, and the series may have further members that aren't given here. A pair of members is compared in the methods that have both. The methods disagree on it if two put it in opposite orders, each by more than any stated margin, and it's otherwise too close to tell if one is within that margin. Signs are counted likewise. A percentage is null where the mean size is within the margin. Agreement between methods doesn't show that they're right.", "quantities": [{"quantity": "the size of the polarisation, in pC/m", "methods_and_checks": ["Plane-wave PAW DFT in VASP, for free-standing layers with static nuclei, each in its method's own structure. Any values in HSE06 or the RPA are instead single points on the r²SCAN+rVV10 structures. Each layer's type of structure is assumed, and it may never have been made in that form. The cell is hexagonal, with 5 atoms. In the polar form the planes are stacked as AbBcA from the bottom, so that the lower metal is fourfold and the upper one sixfold, and reversal swaps those. The polar shift is the middle anion's height over the metals' mean. A metal counts as sixfold if its second distance to that anion is under 1.38 times its first, unless both metals' are over 1.3 times and they have slid over 0.3 of the lattice constant from the stacking AbCaB. The barrier is the top of the path over the polar form, with that form's lattice held. Polarisations, energies and gaps weren't checked against measurements. r²SCAN+rVV10's polar displacements are 21% off those measured in bulk crystals."], "members": [{"member": "−4% strain", "note": "In r²SCAN+rVV10, r²SCAN, PBEsol and LDA another form lies lower. In r²SCAN+rVV10, r²SCAN, PBEsol, LDA and HSE06 its path has a deeper well, and so a climb that is greater than the barrier. In r²SCAN its energies are single points with 18×18 k-points, which is finer than in most cases. Its HSE06 values are at 500 eV and 9×9 k-points, which is finer than in most cases.", "r²SCAN+rVV10": 12.48, "r²SCAN": 12.41, "PBEsol": 11.2, "LDA": 11.38, "HSE06": 12.83}, {"member": "−2% strain", "note": "In r²SCAN+rVV10, PBEsol and LDA another form lies lower. In r²SCAN+rVV10, PBEsol and LDA its path has a deeper well, and so a climb that is greater than the barrier. In PBEsol its energies are single points with 18×18 k-points, which is finer than in most cases. Its own record lists a doubt.", "r²SCAN+rVV10": 12.31, "r²SCAN": 12.2, "PBEsol": 11.11, "LDA": 11.34, "HSE06": 12.64}, {"member": "−1% strain", "note": "In r²SCAN+rVV10, PBEsol and LDA another form lies lower. In r²SCAN+rVV10, PBEsol and LDA its path has a deeper well, and so a climb that is greater than the barrier. In LDA its energies are single points with 18×18 k-points, which is finer than in most cases.", "r²SCAN+rVV10": 12.2, "r²SCAN": 12.07, "PBEsol": 11.02, "LDA": 11.27, "HSE06": 12.52}, {"member": "0% strain", "note": "In r²SCAN+rVV10, PBEsol and LDA another form lies lower. In LDA its path has a deeper well, and so a climb that is greater than the barrier. In PBEsol and LDA its energies are single points with 18×18 k-points, which is finer than in most cases.", "r²SCAN+rVV10": 12.06, "r²SCAN": 11.89, "PBEsol": 10.91, "LDA": 11.19, "HSE06": 12.36}, {"member": "+1% strain", "note": "In LDA its energies are single points with 18×18 k-points, which is finer than in most cases.", "r²SCAN+rVV10": 11.89, "r²SCAN": 11.71, "PBEsol": 10.77, "LDA": 11.06, "HSE06": 12.18}, {"member": "+2% strain", "r²SCAN+rVV10": 11.71, "r²SCAN": 11.52, "PBEsol": 10.61, "LDA": 10.92, "HSE06": 12.0}, {"member": "+4% strain", "note": "HSE06's barrier is on r²SCAN's path and lattice, with both metals fourfold, since it's lower there.", "r²SCAN+rVV10": 11.28, "r²SCAN": 11.04, "PBEsol": 10.23, "LDA": 10.58, "HSE06": 11.56}], "agreement": {"margin": 0.1, "all methods": {"on_each_member's_sign": {"agree": 7, "disagree": 0}, "on_each_pair's_order": {"agree": 18, "disagree": 0, "too_close_to_tell": 3}}, "r²SCAN against r²SCAN+rVV10": {"on_each_member's_sign": {"agree": 7, "disagree": 0}, "on_each_pair's_order": {"agree": 21, "disagree": 0}, "mean_difference": -0.156, "mean_absolute_difference_as_percent_of_the_mean_size": 1.3, "mean_absolute_difference_in_changes_between_members_as_percent_of_their_mean_size": 14.1}, "PBEsol against r²SCAN+rVV10": {"on_each_member's_sign": {"agree": 7, "disagree": 0}, "on_each_pair's_order": {"agree": 19, "disagree": 0, "too_close_to_tell": 2}, "mean_difference": -1.15, "mean_absolute_difference_as_percent_of_the_mean_size": 9.6, "mean_absolute_difference_in_changes_between_members_as_percent_of_their_mean_size": 18.6}, "LDA against r²SCAN+rVV10": {"on_each_member's_sign": {"agree": 7, "disagree": 0}, "on_each_pair's_order": {"agree": 18, "disagree": 0, "too_close_to_tell": 3}, "mean_difference": -0.884, "mean_absolute_difference_as_percent_of_the_mean_size": 7.4, "mean_absolute_difference_in_changes_between_members_as_percent_of_their_mean_size": 32.5}, "HSE06 against r²SCAN+rVV10": {"on_each_member's_sign": {"agree": 7, "disagree": 0}, "on_each_pair's_order": {"agree": 21, "disagree": 0}, "mean_difference": 0.309, "mean_absolute_difference_as_percent_of_the_mean_size": 2.6, "mean_absolute_difference_in_changes_between_members_as_percent_of_their_mean_size": 6.3}}}, {"quantity": "the barrier to uniform reversal with the lattice held, in meV per cell", "methods_and_checks": ["Plane-wave PAW DFT in VASP, for free-standing layers with static nuclei, each in its method's own structure. Any values in HSE06 or the RPA are instead single points on the r²SCAN+rVV10 structures. Each layer's type of structure is assumed, and it may never have been made in that form. The cell is hexagonal, with 5 atoms. In the polar form the planes are stacked as AbBcA from the bottom, so that the lower metal is fourfold and the upper one sixfold, and reversal swaps those. The polar shift is the middle anion's height over the metals' mean. A metal counts as sixfold if its second distance to that anion is under 1.38 times its first, unless both metals' are over 1.3 times and they have slid over 0.3 of the lattice constant from the stacking AbCaB. The barrier is the top of the path over the polar form, with that form's lattice held. Polarisations, energies and gaps weren't checked against measurements. r²SCAN+rVV10's polar displacements are 21% off those measured in bulk crystals."], "members": [{"member": "−4% strain", "note": "In r²SCAN+rVV10, r²SCAN, PBEsol and LDA another form lies lower. In r²SCAN+rVV10, r²SCAN, PBEsol, LDA and HSE06 its path has a deeper well, and so a climb that is greater than the barrier. In r²SCAN its energies are single points with 18×18 k-points, which is finer than in most cases. Its HSE06 values are at 500 eV and 9×9 k-points, which is finer than in most cases.", "r²SCAN+rVV10": 10.65, "r²SCAN": 20.71, "PBEsol": 12.26, "LDA": 11.63, "HSE06": 23.68}, {"member": "−2% strain", "note": "In r²SCAN+rVV10, PBEsol and LDA another form lies lower. In r²SCAN+rVV10, PBEsol and LDA its path has a deeper well, and so a climb that is greater than the barrier. In PBEsol its energies are single points with 18×18 k-points, which is finer than in most cases. Its own record lists a doubt.", "r²SCAN+rVV10": 21.2, "r²SCAN": 35.71, "PBEsol": 24.26, "LDA": 22.76, "HSE06": 40.23}, {"member": "−1% strain", "note": "In r²SCAN+rVV10, PBEsol and LDA another form lies lower. In r²SCAN+rVV10, PBEsol and LDA its path has a deeper well, and so a climb that is greater than the barrier. In LDA its energies are single points with 18×18 k-points, which is finer than in most cases.", "r²SCAN+rVV10": 28.04, "r²SCAN": 45.09, "PBEsol": 31.8, "LDA": 29.81, "HSE06": 51.6}, {"member": "0% strain", "note": "In r²SCAN+rVV10, PBEsol and LDA another form lies lower. In LDA its path has a deeper well, and so a climb that is greater than the barrier. In PBEsol and LDA its energies are single points with 18×18 k-points, which is finer than in most cases.", "r²SCAN+rVV10": 36.13, "r²SCAN": 56.67, "PBEsol": 40.76, "LDA": 37.96, "HSE06": 75.16, "RPA@PBEsol": 35.7}, {"member": "+1% strain", "note": "In LDA its energies are single points with 18×18 k-points, which is finer than in most cases.", "r²SCAN+rVV10": 45.87, "r²SCAN": 79.74, "PBEsol": 50.74, "LDA": 47.13, "HSE06": 98.83}, {"member": "+2% strain", "r²SCAN+rVV10": 60.64, "r²SCAN": 101.47, "PBEsol": 62.36, "LDA": 57.33, "HSE06": 119.89}, {"member": "+4% strain", "note": "HSE06's barrier is on r²SCAN's path and lattice, with both metals fourfold, since it's lower there.", "r²SCAN+rVV10": 102.89, "r²SCAN": 130.89, "PBEsol": 98.64, "LDA": 82.84, "HSE06": 124.81}], "agreement": {"margin": 0.5, "all methods": {"on_each_member's_sign": {"agree": 7, "disagree": 0}, "on_each_pair's_order": {"agree": 21, "disagree": 0}}, "r²SCAN against r²SCAN+rVV10": {"on_each_member's_sign": {"agree": 7, "disagree": 0}, "on_each_pair's_order": {"agree": 21, "disagree": 0}, "mean_difference": 23.6, "mean_absolute_difference_as_percent_of_the_mean_size": 54.0, "mean_absolute_difference_in_changes_between_members_as_percent_of_their_mean_size": 38.0}, "PBEsol against r²SCAN+rVV10": {"on_each_member's_sign": {"agree": 7, "disagree": 0}, "on_each_pair's_order": {"agree": 21, "disagree": 0}, "mean_difference": 2.2, "mean_absolute_difference_as_percent_of_the_mean_size": 7.8, "mean_absolute_difference_in_changes_between_members_as_percent_of_their_mean_size": 9.5}, "LDA against r²SCAN+rVV10": {"on_each_member's_sign": {"agree": 7, "disagree": 0}, "on_each_pair's_order": {"agree": 21, "disagree": 0}, "mean_difference": -2.28, "mean_absolute_difference_as_percent_of_the_mean_size": 10.1, "mean_absolute_difference_in_changes_between_members_as_percent_of_their_mean_size": 20.5}, "HSE06 against r²SCAN+rVV10": {"on_each_member's_sign": {"agree": 7, "disagree": 0}, "on_each_pair's_order": {"agree": 21, "disagree": 0}, "mean_difference": 32.7, "mean_absolute_difference_as_percent_of_the_mean_size": 74.9, "mean_absolute_difference_in_changes_between_members_as_percent_of_their_mean_size": 59.9}}}, {"quantity": "the energy with sixfold metals and the middle anion centred (AbCaB) over the polar form's, on that form's lattice, in meV per cell", "methods_and_checks": ["Plane-wave PAW DFT in VASP, for free-standing layers with static nuclei, each in its method's own structure. Any values in HSE06 or the RPA are instead single points on the r²SCAN+rVV10 structures. Each layer's type of structure is assumed, and it may never have been made in that form. The cell is hexagonal, with 5 atoms. In the polar form the planes are stacked as AbBcA from the bottom, so that the lower metal is fourfold and the upper one sixfold, and reversal swaps those. The polar shift is the middle anion's height over the metals' mean. A metal counts as sixfold if its second distance to that anion is under 1.38 times its first, unless both metals' are over 1.3 times and they have slid over 0.3 of the lattice constant from the stacking AbCaB. The barrier is the top of the path over the polar form, with that form's lattice held. Polarisations, energies and gaps weren't checked against measurements. r²SCAN+rVV10's polar displacements are 21% off those measured in bulk crystals."], "members": [{"member": "−4% strain", "note": "In r²SCAN+rVV10, r²SCAN, PBEsol and LDA another form lies lower. In r²SCAN+rVV10, r²SCAN, PBEsol, LDA and HSE06 its path has a deeper well, and so a climb that is greater than the barrier. In r²SCAN its energies are single points with 18×18 k-points, which is finer than in most cases. Its HSE06 values are at 500 eV and 9×9 k-points, which is finer than in most cases.", "r²SCAN+rVV10": -62.2, "r²SCAN": -5.58, "PBEsol": -73.68, "LDA": -96.74, "HSE06": 29.48}, {"member": "−2% strain", "note": "In r²SCAN+rVV10, PBEsol and LDA another form lies lower. In r²SCAN+rVV10, PBEsol and LDA its path has a deeper well, and so a climb that is greater than the barrier. In PBEsol its energies are single points with 18×18 k-points, which is finer than in most cases. Its own record lists a doubt.", "r²SCAN+rVV10": 11.0, "r²SCAN": 71.56, "PBEsol": -4.42, "LDA": -28.09, "HSE06": 115.44}, {"member": "−1% strain", "note": "In r²SCAN+rVV10, PBEsol and LDA another form lies lower. In r²SCAN+rVV10, PBEsol and LDA its path has a deeper well, and so a climb that is greater than the barrier. In LDA its energies are single points with 18×18 k-points, which is finer than in most cases.", "r²SCAN+rVV10": 49.43, "r²SCAN": 111.47, "PBEsol": 33.99, "LDA": 6.53, "HSE06": 156.62}, {"member": "0% strain", "note": "In r²SCAN+rVV10, PBEsol and LDA another form lies lower. In LDA its path has a deeper well, and so a climb that is greater than the barrier. In PBEsol and LDA its energies are single points with 18×18 k-points, which is finer than in most cases.", "r²SCAN+rVV10": 88.73, "r²SCAN": 152.19, "PBEsol": 70.8, "LDA": 43.89, "HSE06": 198.87}, {"member": "+1% strain", "note": "In LDA its energies are single points with 18×18 k-points, which is finer than in most cases.", "r²SCAN+rVV10": 128.95, "r²SCAN": 193.68, "PBEsol": 110.72, "LDA": 82.17, "HSE06": 242.04}, {"member": "+2% strain", "r²SCAN+rVV10": 169.85, "r²SCAN": 235.76, "PBEsol": 150.19, "LDA": 122.34, "HSE06": 285.67}, {"member": "+4% strain", "note": "HSE06's barrier is on r²SCAN's path and lattice, with both metals fourfold, since it's lower there.", "r²SCAN+rVV10": 253.26, "r²SCAN": 321.29, "PBEsol": 230.66, "LDA": 201.98, "HSE06": 374.31}], "agreement": {"margin": 0.5, "all methods": {"on_each_member's_sign": {"agree": 5, "disagree": 2}, "on_each_pair's_order": {"agree": 21, "disagree": 0}}, "r²SCAN against r²SCAN+rVV10": {"on_each_member's_sign": {"agree": 7, "disagree": 0}, "on_each_pair's_order": {"agree": 21, "disagree": 0}, "mean_difference": 63.1, "mean_absolute_difference_as_percent_of_the_mean_size": 57.8, "mean_absolute_difference_in_changes_between_members_as_percent_of_their_mean_size": 3.5}, "PBEsol against r²SCAN+rVV10": {"on_each_member's_sign": {"agree": 6, "disagree": 1}, "on_each_pair's_order": {"agree": 21, "disagree": 0}, "mean_difference": -17.3, "mean_absolute_difference_as_percent_of_the_mean_size": 15.8, "mean_absolute_difference_in_changes_between_members_as_percent_of_their_mean_size": 3.3}, "LDA against r²SCAN+rVV10": {"on_each_member's_sign": {"agree": 6, "disagree": 1}, "on_each_pair's_order": {"agree": 21, "disagree": 0}, "mean_difference": -43.8, "mean_absolute_difference_as_percent_of_the_mean_size": 40.2, "mean_absolute_difference_in_changes_between_members_as_percent_of_their_mean_size": 5.3}, "HSE06 against r²SCAN+rVV10": {"on_each_member's_sign": {"agree": 6, "disagree": 1}, "on_each_pair's_order": {"agree": 21, "disagree": 0}, "mean_difference": 109.0, "mean_absolute_difference_as_percent_of_the_mean_size": 100.0, "mean_absolute_difference_in_changes_between_members_as_percent_of_their_mean_size": 8.7}}}, {"quantity": "the polar shift, in Å", "methods_and_checks": ["Plane-wave PAW DFT in VASP, for free-standing layers with static nuclei, each in its method's own structure. Any values in HSE06 or the RPA are instead single points on the r²SCAN+rVV10 structures. Each layer's type of structure is assumed, and it may never have been made in that form. The cell is hexagonal, with 5 atoms. In the polar form the planes are stacked as AbBcA from the bottom, so that the lower metal is fourfold and the upper one sixfold, and reversal swaps those. The polar shift is the middle anion's height over the metals' mean. A metal counts as sixfold if its second distance to that anion is under 1.38 times its first, unless both metals' are over 1.3 times and they have slid over 0.3 of the lattice constant from the stacking AbCaB. The barrier is the top of the path over the polar form, with that form's lattice held. Polarisations, energies and gaps weren't checked against measurements. r²SCAN+rVV10's polar displacements are 21% off those measured in bulk crystals."], "members": [{"member": "−4% strain", "note": "In r²SCAN+rVV10, r²SCAN, PBEsol and LDA another form lies lower. In r²SCAN+rVV10, r²SCAN, PBEsol, LDA and HSE06 its path has a deeper well, and so a climb that is greater than the barrier. In r²SCAN its energies are single points with 18×18 k-points, which is finer than in most cases. Its HSE06 values are at 500 eV and 9×9 k-points, which is finer than in most cases.", "r²SCAN+rVV10": 0.384, "r²SCAN": 0.386, "PBEsol": 0.399, "LDA": 0.396}, {"member": "−2% strain", "note": "In r²SCAN+rVV10, PBEsol and LDA another form lies lower. In r²SCAN+rVV10, PBEsol and LDA its path has a deeper well, and so a climb that is greater than the barrier. In PBEsol its energies are single points with 18×18 k-points, which is finer than in most cases. Its own record lists a doubt.", "r²SCAN+rVV10": 0.398, "r²SCAN": 0.399, "PBEsol": 0.414, "LDA": 0.411}, {"member": "−1% strain", "note": "In r²SCAN+rVV10, PBEsol and LDA another form lies lower. In r²SCAN+rVV10, PBEsol and LDA its path has a deeper well, and so a climb that is greater than the barrier. In LDA its energies are single points with 18×18 k-points, which is finer than in most cases.", "r²SCAN+rVV10": 0.405, "r²SCAN": 0.406, "PBEsol": 0.421, "LDA": 0.419}, {"member": "0% strain", "note": "In r²SCAN+rVV10, PBEsol and LDA another form lies lower. In LDA its path has a deeper well, and so a climb that is greater than the barrier. In PBEsol and LDA its energies are single points with 18×18 k-points, which is finer than in most cases.", "r²SCAN+rVV10": 0.412, "r²SCAN": 0.413, "PBEsol": 0.429, "LDA": 0.426}, {"member": "+1% strain", "note": "In LDA its energies are single points with 18×18 k-points, which is finer than in most cases.", "r²SCAN+rVV10": 0.418, "r²SCAN": 0.42, "PBEsol": 0.436, "LDA": 0.434}, {"member": "+2% strain", "r²SCAN+rVV10": 0.426, "r²SCAN": 0.427, "PBEsol": 0.444, "LDA": 0.442}, {"member": "+4% strain", "note": "HSE06's barrier is on r²SCAN's path and lattice, with both metals fourfold, since it's lower there.", "r²SCAN+rVV10": 0.441, "r²SCAN": 0.442, "PBEsol": 0.461, "LDA": 0.459}], "agreement": {"margin": 0.01, "all methods": {"on_each_member's_sign": {"agree": 7, "disagree": 0}, "on_each_pair's_order": {"agree": 17, "disagree": 0, "too_close_to_tell": 4}}, "r²SCAN against r²SCAN+rVV10": {"on_each_member's_sign": {"agree": 7, "disagree": 0}, "on_each_pair's_order": {"agree": 17, "disagree": 0, "too_close_to_tell": 4}, "mean_difference": 0.00129, "mean_absolute_difference_as_percent_of_the_mean_size": 0.3, "mean_absolute_difference_in_changes_between_members_as_percent_of_their_mean_size": 2.1}, "PBEsol against r²SCAN+rVV10": {"on_each_member's_sign": {"agree": 7, "disagree": 0}, "on_each_pair's_order": {"agree": 17, "disagree": 0, "too_close_to_tell": 4}, "mean_difference": 0.0171, "mean_absolute_difference_as_percent_of_the_mean_size": 4.2, "mean_absolute_difference_in_changes_between_members_as_percent_of_their_mean_size": 8.8}, "LDA against r²SCAN+rVV10": {"on_each_member's_sign": {"agree": 7, "disagree": 0}, "on_each_pair's_order": {"agree": 17, "disagree": 0, "too_close_to_tell": 4}, "mean_difference": 0.0147, "mean_absolute_difference_as_percent_of_the_mean_size": 3.6, "mean_absolute_difference_in_changes_between_members_as_percent_of_their_mean_size": 10.8}}}, {"quantity": "the gap, in eV", "methods_and_checks": ["Plane-wave PAW DFT in VASP, for free-standing layers with static nuclei, each in its method's own structure. Any values in HSE06 or the RPA are instead single points on the r²SCAN+rVV10 structures. Each layer's type of structure is assumed, and it may never have been made in that form. The cell is hexagonal, with 5 atoms. In the polar form the planes are stacked as AbBcA from the bottom, so that the lower metal is fourfold and the upper one sixfold, and reversal swaps those. The polar shift is the middle anion's height over the metals' mean. A metal counts as sixfold if its second distance to that anion is under 1.38 times its first, unless both metals' are over 1.3 times and they have slid over 0.3 of the lattice constant from the stacking AbCaB. The barrier is the top of the path over the polar form, with that form's lattice held. Polarisations, energies and gaps weren't checked against measurements. r²SCAN+rVV10's polar displacements are 21% off those measured in bulk crystals."], "members": [{"member": "−4% strain", "note": "In r²SCAN+rVV10, r²SCAN, PBEsol and LDA another form lies lower. In r²SCAN+rVV10, r²SCAN, PBEsol, LDA and HSE06 its path has a deeper well, and so a climb that is greater than the barrier. In r²SCAN its energies are single points with 18×18 k-points, which is finer than in most cases. Its HSE06 values are at 500 eV and 9×9 k-points, which is finer than in most cases.", "r²SCAN+rVV10": 1.209, "r²SCAN": 1.239, "PBEsol": 0.796, "PBEsol with spin–orbit coupling": 0.691, "LDA": 0.735, "HSE06": 1.575}, {"member": "−2% strain", "note": "In r²SCAN+rVV10, PBEsol and LDA another form lies lower. In r²SCAN+rVV10, PBEsol and LDA its path has a deeper well, and so a climb that is greater than the barrier. In PBEsol its energies are single points with 18×18 k-points, which is finer than in most cases. Its own record lists a doubt.", "r²SCAN+rVV10": 1.244, "r²SCAN": 1.252, "PBEsol": 0.829, "PBEsol with spin–orbit coupling": 0.755, "LDA": 0.779, "HSE06": 1.607}, {"member": "−1% strain", "note": "In r²SCAN+rVV10, PBEsol and LDA another form lies lower. In r²SCAN+rVV10, PBEsol and LDA its path has a deeper well, and so a climb that is greater than the barrier. In LDA its energies are single points with 18×18 k-points, which is finer than in most cases.", "r²SCAN+rVV10": 1.23, "r²SCAN": 1.23, "PBEsol": 0.819, "PBEsol with spin–orbit coupling": 0.767, "LDA": 0.773, "HSE06": 1.59}, {"member": "0% strain", "note": "In r²SCAN+rVV10, PBEsol and LDA another form lies lower. In LDA its path has a deeper well, and so a climb that is greater than the barrier. In PBEsol and LDA its energies are single points with 18×18 k-points, which is finer than in most cases.", "r²SCAN+rVV10": 1.203, "r²SCAN": 1.196, "PBEsol": 0.796, "PBEsol with spin–orbit coupling": 0.768, "LDA": 0.752, "HSE06": 1.56}, {"member": "+1% strain", "note": "In LDA its energies are single points with 18×18 k-points, which is finer than in most cases.", "r²SCAN+rVV10": 1.164, "r²SCAN": 1.151, "PBEsol": 0.764, "PBEsol with spin–orbit coupling": 0.757, "LDA": 0.722, "HSE06": 1.518}, {"member": "+2% strain", "r²SCAN+rVV10": 1.115, "r²SCAN": 1.099, "PBEsol": 0.725, "PBEsol with spin–orbit coupling": 0.715, "LDA": 0.682, "HSE06": 1.466}, {"member": "+4% strain", "note": "HSE06's barrier is on r²SCAN's path and lattice, with both metals fourfold, since it's lower there.", "r²SCAN+rVV10": 1.001, "r²SCAN": 0.962, "PBEsol": 0.634, "PBEsol with spin–orbit coupling": 0.617, "LDA": 0.589, "HSE06": 1.344}], "agreement": {"margin": 0.02, "all methods": {"on_each_member's_sign": {"agree": 7, "disagree": 0}, "on_each_pair's_order": {"agree": 10, "disagree": 3, "too_close_to_tell": 8}}, "r²SCAN against r²SCAN+rVV10": {"on_each_member's_sign": {"agree": 7, "disagree": 0}, "on_each_pair's_order": {"agree": 17, "disagree": 0, "too_close_to_tell": 4}, "mean_difference": -0.00529, "mean_absolute_difference_as_percent_of_the_mean_size": 1.4, "mean_absolute_difference_in_changes_between_members_as_percent_of_their_mean_size": 26.7}, "PBEsol against r²SCAN+rVV10": {"on_each_member's_sign": {"agree": 7, "disagree": 0}, "on_each_pair's_order": {"agree": 19, "disagree": 0, "too_close_to_tell": 2}, "mean_difference": -0.4, "mean_absolute_difference_as_percent_of_the_mean_size": 34.3, "mean_absolute_difference_in_changes_between_members_as_percent_of_their_mean_size": 20.0}, "PBEsol with spin–orbit coupling against r²SCAN+rVV10": {"on_each_member's_sign": {"agree": 7, "disagree": 0}, "on_each_pair's_order": {"agree": 12, "disagree": 2, "too_close_to_tell": 7}, "mean_difference": -0.442, "mean_absolute_difference_as_percent_of_the_mean_size": 37.9, "mean_absolute_difference_in_changes_between_members_as_percent_of_their_mean_size": 63.3}, "LDA against r²SCAN+rVV10": {"on_each_member's_sign": {"agree": 7, "disagree": 0}, "on_each_pair's_order": {"agree": 18, "disagree": 0, "too_close_to_tell": 3}, "mean_difference": -0.448, "mean_absolute_difference_as_percent_of_the_mean_size": 38.4, "mean_absolute_difference_in_changes_between_members_as_percent_of_their_mean_size": 26.4}, "HSE06 against r²SCAN+rVV10": {"on_each_member's_sign": {"agree": 7, "disagree": 0}, "on_each_pair's_order": {"agree": 18, "disagree": 0, "too_close_to_tell": 3}, "mean_difference": 0.356, "mean_absolute_difference_as_percent_of_the_mean_size": 30.5, "mean_absolute_difference_in_changes_between_members_as_percent_of_their_mean_size": 9.9}}}]}